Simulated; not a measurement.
{"formula": "Mg2SeS", "space_group": "I-42d", "property": "effective masses", "method": {"name": "r²SCAN without spin–orbit coupling or phonons, as the bare bands' conductivity masses, averaged over each edge's carriers at 300 K", "program": "The DFT code and BoltzTraP2 26.3.1", "known_error": "In our tests against HSE06 with spin–orbit coupling, r²SCAN's mean masses were 8% off for the electrons of 12 semiconductors and 13% off for the holes of nine, which were mostly too light."}, "notes": ["A carrier's mass is the harmonic mean over directions.", "The distance to the next band is the least at one k-point, among the states within 0.1 eV of the edge.", "The remaining notes are on the crystal's structure and ground state.", "The gap in r²SCAN is typically 20 to 30% too narrow, by our tests."], "structure": {"cell": {"a": 5.806, "c": 11.587}, "sites": [["Mg", "8d", 0.266, 0.25, 0.125], ["Se", "4a", 0, 0, 0], ["S", "4b", 0, 0, 0.5]], "relaxed_in": "r²SCAN", "starting_structure": "a calculated one from the Alexandria database"}, "values": {"electron_mass_mₑ": 0.25, "electron_masses_by_direction_mₑ": {"in the ab plane": 0.25, "along c": 0.25}, "electron_density_of_states_mass_mₑ": 0.25, "effective_density_of_conduction_states_at_300_K_per_cm3": 3.1e+18, "conduction_bottom_at": "Γ", "distance_to_the_next_conduction_band_eV": 0.31, "hole_mass_mₑ": 1.7, "hole_masses_by_direction_mₑ": {"in the ab plane": 1.8, "along c": 1.5}, "hole_density_of_states_mass_mₑ": 3.2, "effective_density_of_valence_states_at_300_K_per_cm3": 1.4e+20, "valence_top_at": "Γ", "distance_to_the_next_valence_band_eV": 0.0}, "ground_state": {"method": "r²SCAN", "program": "dft", "energy_above_hull_meV_per_atom": 22, "magnetic_order": "none"}, "run_times": {"this_property": ["r²SCAN single point with band energies, 2 runs (8 atoms, 75 k-points): 10 s (bands at 30 k-points) and 11 s (bands at 54 k-points) on 4 vCPUs (AMD EPYC).", "r²SCAN single point with band energies, 4 runs (8 atoms, 75 k-points): from 11 s to 16 s (both of those: bands at 320 k-points) on 16 vCPUs (AMD EPYC), summing to 51 s.", "BoltzTraP2, band interpolation and Boltzmann transport (8 atoms, 6 bands, 486 irreducible k-points): 12 s on 4 vCPUs (Intel Xeon).", "Together these used 16 vCPU-minutes."]}}